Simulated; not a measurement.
{"formula": "Li2MnAsO6", "space_group": "C2", "property": "band gap", "method": {"name": "HSE06, without phonons or spin–orbit coupling", "program": "dft", "known_error": "In our tests on 44 magnetic insulators of 3d metals, HSE06 missed the measured gap, mostly an edge of absorption, by 0.7 eV on average, and was usually too wide."}, "notes": ["HSE06 can hold up moments and open a false gap in a compound that is really a metal, as many with one d electron or a mixed valence are.", "Coordinates of k are in the reciprocal axes of the conventional cell.", "The remaining notes are on the crystal's structure and ground state.", "r²SCAN+U can choose the wrong magnetic order, or give one to a crystal that really has none."], "caution": "The crystal's structure or ground state is in some doubt; see the notes after the results.", "values": {"band_gap_eV": 0.32, "gap_type": "direct", "valence_top_at": "zone-boundary point k = (0, 0, 0.5)", "conduction_bottom_at": "zone-boundary point k = (0, 0, 0.5)", "least_direct_gap_eV": 0.32, "sizes_of_the_largest_moments_within_atomic_spheres_μB": {"Mn": 2.51, "O": 0.39}}, "structure": {"cell": {"a": 4.938, "b": 8.325, "c": 5.146, "beta": 111.61}, "sites": [["Li", "2a", 0, 0, 0], ["Li", "2a", 0, 0.3549, 0], ["Mn", "2b", 0, 0.5375, 0.5], ["As", "2b", 0, 0.2012, 0.5], ["O", "4c", 0.1982, 0.365, 0.7264], ["O", "4c", 0.2171, 0.1814, 0.2833], ["O", "4c", 0.2398, 0.5497, 0.2868]], "relaxed_in": "r²SCAN+U (U = 1.7 eV on Mn)", "starting_structure": "a calculated one from the Open Quantum Materials Database"}, "ground_state": {"method": "r²SCAN+U", "program": "dft", "energy_above_hull_meV_per_atom": 158, "band_gap_eV": 0.0, "magnetic_order": "ferromagnetic"}, "notes_on_the_results": {"notes": ["Both edges belong to the majority spin.", "The remaining notes are on the crystal's structure and ground state.", "The crystal comes out as a metal with its U, which suits insulators: a U favours moments, and an order of charges or orbitals that would open a gap can be missed."]}, "run_times": {"this_property": ["HSE06 single point with band energies, 3 runs (10 atoms, 180 k-points, spin-polarised): from 67 s (bands at 10 k-points) to 84 s (bands at 5 k-points) on 16 vCPUs (Intel Xeon), summing to 3.8 min.", "PBEsol+U single point, 6 runs (10 atoms, 3×3×3 k-mesh, spin-polarised): 5 to 9 s each on 4 vCPUs (Intel Xeon), summing to 43 s.", "PBEsol+U search for the lowest filling of the orbitals (10 atoms, 3×3×3 k-mesh, spin-polarised, light settings): 6 s on 4 vCPUs (Intel Xeon).", "Together these used 64 vCPU-minutes."]}}